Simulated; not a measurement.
{"formula": "AlPO4", "space_group": "Cmcm", "property": "spin–orbit splittings at the band edges", "method": {"name": "r²SCAN with spin–orbit coupling", "program": "dft", "known_error": "In our tests on 11 semiconductors with no atom heavier than tellurium, r²SCAN's split-off energies were typically 5% under the measured ones (in Carrier and Wei, arXiv:cond-mat/0403409), while its gaps are usually too narrow, and its spin splittings have had only one test against measurement (Sakano et al., arXiv:1205.3005)."}, "notes": ["The bands, and so the gap, were made self-consistent with spin–orbit coupling, with no atom moved.", "The crystal has an inversion, which with time reversal keeps every level twofold, so no band's spins are split.", "Coordinates of k are in the reciprocal axes of the conventional cell.", "The remaining notes are on the crystal's structure and ground state.", "A real form can lie above another if it is made at high pressure or temperature. DFT can also misrank two forms, as r²SCAN puts rutile above anatase, and hcp Co above bcc.", "The gap in r²SCAN is typically 20 to 30% too narrow, by our tests."], "caution": "The crystal's structure or ground state is in some doubt; see the notes after the results.", "structure": {"cell": {"a": 5.109, "b": 7.568, "c": 5.994}, "sites": [["Al", "4a", 0, 0, 0], ["P", "4c", 0, 0.3472, 0.25], ["O", "8f", 0, 0.2364, 0.0414], ["O", "8g", 0.2494, 0.4688, 0.25]], "relaxed_in": "r²SCAN", "starting_structure": "a calculated one from the Materials Project"}, "values": {"r²SCAN_gap_without_the_coupling_eV": 6.14, "r²SCAN_gap_with_the_coupling_eV": 6.14, "valence_top_at": "zone-boundary point k = (0, 1, 0)", "conduction_bottom_at": "Γ", "valence_spin_splitting_meV": 0, "valence_spin_splitting_coefficient_α_eV_Å": 0, "conduction_spin_splitting_meV": 0, "conduction_spin_splitting_coefficient_α_eV_Å": 0}, "measured": ["Measured on AlPO4 (phase not stated): optical gap 8.1 eV."], "ground_state": {"method": "r²SCAN", "program": "dft", "energy_above_hull_meV_per_atom": 55, "magnetic_order": "none"}, "notes_on_the_results": {"notes": ["Without the coupling, neither edge is a threefold level that lies clear of the other bands, so no split-off energy is given.", "The remaining notes are on the crystal's structure and ground state.", "The crystal lies 55 meV per atom above another structure of this formula, a measured one (COD 9010367) in space group P3_121."]}, "run_times": {"this_property": ["r²SCAN+SOC single point with band energies (12 atoms, 96 k-points, with a search for the band edges over many further k-points): 6 s on 16 vCPUs (AMD EPYC)."]}}